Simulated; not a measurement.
{"formula": "BaIn2P2", "space_group": "P2_1/m", "property": "surface energy and band edges", "of": {"face": "(1 0 -1)", "termination": "In, with 2 P at 0.80 Å beneath it as cut"}, "method": {"name": "r²SCAN+rVV10 on a slab, with HSE06 for the band edges that are marked so", "program": "dft", "known_error": "In our tests on ten faces, ionisation energies were on average 0.4 eV off in HSE06 and 0.8 in r²SCAN, and up to 1.1 and 1.7 too low (MgO), and seven faces' affinities 0.3 and 0.4 eV off on average, and up to 0.9 and 1.2; the surface energy is untested."}, "notes": ["The cut isn't flat, but goes round some atoms.", "The cut breaks 9.1 Ba–P (3.28 to 3.46 Å) and 3.0 In–In (2.83 Å) bonds per nm², for the two new faces together.", "The slab is bare and stoichiometric. A learned potential (PET-OMat) chose its cut and starting positions, from which r²SCAN+rVV10 relaxed it, with its middle held. A reconstruction may have been missed."], "caution": "The crystal's structure or ground state is in some doubt; see the notes after the results.", "structure": {"cell": {"a": 10.015, "b": 4.187, "c": 13.033, "beta": 95.31}, "sites": [["Ba", "2e", 0.0525, 0.25, 0.344], ["Ba", "2e", 0.66, 0.25, 0.9106], ["In", "2e", 0.0525, 0.25, 0.9041], ["In", "2e", 0.2724, 0.25, 0.7828], ["In", "2e", 0.4541, 0.25, 0.3365], ["In", "2e", 0.6872, 0.25, 0.467], ["P", "2e", 0.1079, 0.25, 0.1053], ["P", "2e", 0.1755, 0.25, 0.5888], ["P", "2e", 0.5773, 0.25, 0.1629], ["P", "2e", 0.7036, 0.25, 0.6669]], "relaxed_in": "r²SCAN+rVV10", "starting_structure": "a measured one from the Crystallography Open Database", "slab": {"atoms": 60, "thickness_A": 24.9, "surface_cell": {"a": 4.19, "b": 15.68, "gamma": 90.0}}}, "values": {"surface_energy_J_per_m2": 0.73, "ionisation_energy_eV": 3.7, "electron_affinity_eV": 3.01, "ionisation_energy_hse06_eV": 3.77, "electron_affinity_hse06_eV": 2.82, "gap_at_face_eV": 0.69, "tensile_surface_stress_averaged_over_directions_N_per_m": 0.2, "outer_atoms_move_out_from_slab_middle_A": {"In": -0.55}}, "ground_state": {"method": "r²SCAN+rVV10", "program": "dft", "energy_above_hull_meV_per_atom": 0, "magnetic_order": "none"}, "notes_on_the_results": {"notes": ["The remaining notes are on the crystal's structure and ground state.", "Learned potentials relaxed some other structures of this formula and put them higher, and DFT didn't calculate them, so one may still be lower.", "At its size, the gap in r²SCAN+rVV10 is typically 20 to 40% too narrow, by our tests, and can be under half the real one."]}, "run_times": {"this_property": ["The learned potential PET-OMat, first guess at the structure, which DFT may not use (20 atoms): 8 s on 4 vCPUs (Intel Xeon).", "The learned potential PET-OMat, screening and relaxations of candidate slabs, 3 runs (at most 128 atoms): from 68 s (1 face) to 5.4 min (13 faces) on 16 vCPUs (AMD EPYC), summing to 8.5 min.", "r²SCAN+rVV10 relaxation in a fixed cell, 6 runs (cell with vacuum): from 15 s (20 atoms, 18 k-points, 5 steps) to 80 s (60 atoms, 12 k-points, 6 steps) on 16 vCPUs (AMD EPYC), summing to 4.8 min.", "r²SCAN+rVV10 single point, 11 runs: from 10 s (20 atoms, 63 k-points) to 65 s (60 atoms, 14 k-points, cell with vacuum) on 16 vCPUs (AMD EPYC), summing to 4.8 min.", "r²SCAN+rVV10 single point (20 atoms, 8 k-points, cell with vacuum): 23 s on 4 vCPUs (AMD EPYC).", "r²SCAN+rVV10 single point with band energies, 5 runs: from 6 s (20 atoms, 36 k-points, bands at 1 k-point) to 92 s (60 atoms, 21 k-points, bands at 21 k-points, cell with vacuum) on 16 vCPUs (AMD EPYC), summing to 4.0 min.", "HSE06 single point with band energies (20 atoms, 30 k-points, bands at 4 k-points): 38 s on 32 vCPUs (AMD EPYC).", "HSE06 single point, 3 runs (8 k-points, cell with vacuum): from 7.4 min (20 atoms) to 2.5 h (40 atoms) on 16 vCPUs (AMD EPYC), summing to 3.7 h.", "Together these used 65 vCPU-hours.", "These runs were for 3 cuts of its faces together."]}}